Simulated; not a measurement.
{"material": "Ta on H-terminated diamond(001)", "family": "contacts to diamond", "design": {"semiconductor": "diamond", "face": "(001)", "contact": "Ta", "termination": "H"}, "name": "Ta on H-terminated diamond(001)", "semiconductor": "diamond", "semiconductor_face": "(001)", "contact": "Ta", "contact_structure": "bcc", "contact_space_group": "Im-3m", "spin": "none, so any magnetic order is left out", "terminating_element": "H", "segregated_element": null, "method": "Periodic cells of alternating semiconductor and contact, each with two interfaces and its own orientation of the contact, which takes the strain. The learned potential PET-MAD chose each cell's endings and arrangement. Our DFT code then relaxed all but the semiconductor's middle in r²SCAN (PAW, 480 eV). A barrier joins r²SCAN's Fermi level to the bulk's HSE06 band edges through the electrostatic potential in that middle, with spin–orbit coupling in the valence edge. It and the interface energy are means of the cell's two interfaces. The interface energy is against the bulk semiconductor and the strained contact, whose strain energy is the learned potential's, at the chemical potentials given, which are in the middle of any range that is left free, and against the pure element for any added atoms. That with no reservoir has each cell at the potentials that favour it least, of those that the two crystals allow. A relaxation has settled once its forces are under 0.12 eV/Å and the next step promises under 0.03 eV, or once they are under 0.35 eV/Å and two steps have gained under 0.03 eV.", "check_against_measurements": {"summary": "This method failed its comparison with measurements on such contacts. Against published hole barriers of 38 contacts on bare or terminated diamond, it was 0.62 eV off (root mean square), and 0.31 eV too high on average. The difference between two contacts or terminations was 0.66 eV off, which ties with the 0.67 eV of predicting none. Compounds and interface energies are unchecked. That comparison came before terminated faces were made to keep their order, and a rerun of most of those cases was no better. The calculated gap is 5.30 eV, against a measured 5.47 (as quoted by Baumann and Nemanich, Journal of Applied Physics 83, 2072, 1998). So these values are this method's, and aren't known to be a real contact's.", "properties": {}}, "notes": ["every interface is clean and at 0 K; the search lets the outer 3 to 4 Å of each crystal mix, which for a reactive metal can take up most or all of the contact, as that may be only 11 Å thick", "the search is short and can miss the lowest arrangement, and the barriers have no image lowering or band bending", "the k-mesh is shifted to leave out the zone's centre, so states at a band's very edge aren't sampled; a negative barrier means that the Fermi level lies in the band, and its size is rough", "VASP supplied the band edges' small steps from the k-mesh to the true extrema, and the spin–orbit shift", "each face has one terminating atom for each of its outer atoms, and the search favoured arrangements that keep that layer on it under the contact"], "caution": "Some of these results are doubtful; see the notes after them.", "electron_barrier_eV": 4.64, "hole_barrier_eV": 0.65, "hse06_band_gap_eV": 5.3, "interface_energy_J_per_m2": 2.86, "interface_energy_with_no_reservoir_J_per_m2": 2.86, "values_are": "means over the cells", "cells_without_a_result": 0, "barrier_standard_error_eV": 0.25, "barrier_standard_error_is": "from these cells' scatter", "chemical_potentials_against_the_elements_eV": {"C": 0.0, "Ta": 0.0}, "cells": [{"contact_face": "(310)", "contact_strains_percent": [1.6, -3.6], "area_angstrom2": 50.7, "formula": "C184H16Ta36", "electron_barrier_eV": 4.16, "hole_barrier_eV": 1.14, "interface_energy_J_per_m2": 2.87, "k_mesh": [4, 4, 1], "largest_force_eV_per_angstrom": 0.133, "relaxation_settled": true, "thickest_mixed_layer_angstrom": 0.0, "contact_atoms": 36, "contact_atoms_over_3.6_angstrom_from_the_semiconductors": 36, "structure_from_the_learned_potential": {"lattice_angstrom": [[5.035, 5.035, 0.0], [-5.035, 5.035, 0.0], [0.49, 1.329, 37.869]], "species": ["Ta", "Ta", "Ta", "Ta", "Ta", "Ta", "Ta", "Ta", "Ta", "Ta", "Ta", "Ta", "H", "H", "H", "H", "H", "H", "H", "H", "C", "C", "C", "C", "C", "C", "C", "C", "C", "C", "C", "C", "C", "C", "C", "C", "C", "C", "C", "C", "C", "C", "C", "C", "C", "C", "C", "C", "C", "C", "C", "C", "C", "C", "C", "C", "C", "C", "C", "C", "C", "C", "C", "C", "C", "C", "C", "C", "C", "C", "C", "C", "C", "C", "C", "C", "C", "C", "C", "C", "C", "C", "C", "C", "C", "C", "C", "C", "C", "C", "C", "C", "C", "C", "C", "C", "C", "C", "C", "C", "C", "C", "C", "C", "C", "C", "C", "C", "C", "C", "C", "C", "C", "C", "C", "C", "C", "C", "C", "C", "C", "C", "C", "C", "C", "C", "C", "C", "C", "C", "C", "C", "C", "C", "C", "C", "C", "C", "C", "C", "C", "C", "C", "C", "C", "C", "C", "C", "C", "C", "C", "C", "C", "C", "C", "C", "C", "C", "C", "C", "C", "C", "C", "C", "C", "C", "C", "C", "C", "C", "C", "C", "C", "C", "C", "C", "C", "C", "C", "C", "C", "C", "C", "C", "C", "C", "C", "C", "C", "C", "C", "C", "C", "C", "C", "C", "C", "C", "C", "C", "C", "C", "C", "C", "H", "H", "H", "H", "H", "H", "H", "H", "Ta", "Ta", "Ta", "Ta", "Ta", "Ta", "Ta", "Ta", "Ta", "Ta", "Ta", "Ta", "Ta", "Ta", "Ta", "Ta", "Ta", "Ta", "Ta", "Ta", "Ta", "Ta", "Ta", "Ta"], "cartesian_positions_angstrom": [[2.931, 7.413, -16.221], [-0.425, 7.413, -16.221], [1.253, 2.376, -16.217], [1.254, 5.38, -15.196], [4.61, 5.381, -15.191], [-2.104, 5.381, -15.19], [1.257, 8.374, -14.115], [-0.423, 3.333, -14.113], [2.936, 3.333, -14.112], [-0.413, 6.323, -13.327], [2.923, 6.323, -13.328], [1.253, 1.289, -13.322], [0.017, 6.307, -10.713], [2.524, 3.79, -10.715], [-0.015, 3.792, -10.718], [2.503, 6.287, -10.718], [0.022, 8.846, -10.727], [-2.514, 3.789, -10.717], [0.009, 1.256, -10.723], [-2.494, 6.282, -10.719], [2.526, 4.229, -9.711], [-0.005, 5.842, -9.708], [-0.001, 4.228, -9.712], [2.518, 5.84, -9.705], [-2.513, 4.226, -9.715], [0.005, 9.266, -9.718], [-0.002, 0.809, -9.716], [-2.515, 5.842, -9.709], [1.257, 6.202, -8.906], [3.779, 6.206, -8.904], [3.781, 3.876, -8.901], [1.26, 3.875, -8.905], [-1.253, 6.204, -8.905], [-1.262, 3.871, -8.903], [-3.777, 3.876, -8.905], [-3.773, 6.201, -8.908], [-1.255, 7.556, -8.094], [-1.262, 2.52, -8.091], [1.257, 7.559, -8.098], [1.261, 2.521, -8.096], [3.78, 5.042, -7.913], [1.262, 5.033, -7.918], [-1.257, 5.036, -7.918], [-3.774, 5.039, -7.917], [2.519, 7.557, -7.167], [0.001, 2.518, -7.167], [2.517, 2.519, -7.166], [0.001, 7.558, -7.17], [2.516, 5.035, -7.066], [0.005, 0.0, -7.062], [-2.515, 5.033, -7.064], [0.005, 5.034, -7.069], [-2.52, 3.762, -6.224], [0.004, 8.8, -6.226], [0.004, 3.76, -6.226], [0.004, 6.313, -6.228], [0.005, 1.271, -6.228], [-2.519, 6.309, -6.225], [2.517, 6.309, -6.226], [2.512, 3.763, -6.223], [1.263, 6.308, -5.332], [1.257, 1.274, -5.335], [-1.259, 3.763, -5.337], [-1.255, 1.276, -5.34], [1.261, 3.764, -5.332], [-1.261, 6.308, -5.34], [-1.258, 8.798, -5.34], [1.261, 8.795, -5.336], [3.777, 5.035, -4.454], [-3.773, 5.03, -4.452], [1.256, 5.038, -4.452], [-1.26, 5.039, -4.455], [1.257, 2.517, -4.44], [-1.259, 7.552, -4.445], [1.259, 7.555, -4.44], [-1.257, 2.52, -4.443], [0.0, 0.0, -3.561], [0.0, 2.518, -3.561], [-2.518, 2.518, -3.561], [-2.518, 5.036, -3.561], [2.518, 2.518, -3.561], [2.518, 5.036, -3.561], [0.0, 5.036, -3.561], [0.0, 7.553, -3.561], [0.0, 1.259, -2.67], [0.0, 3.777, -2.67], [-2.518, 3.777, -2.67], [-2.518, 6.294, -2.67], [2.518, 3.777, -2.67], [2.518, 6.294, -2.67], [0.0, 6.294, -2.67], [0.0, 8.812, -2.67], [-3.777, 3.777, -1.78], [1.259, 1.259, -1.78], [-1.259, 1.259, -1.78], [-1.259, 3.777, -1.78], [-1.259, 6.294, -1.78], [3.777, 3.777, -1.78], [1.259, 3.777, -1.78], [1.259, 6.294, -1.78], [-3.777, 5.036, -0.89], [1.259, 2.518, -0.89], [-1.259, 2.518, -0.89], [-1.259, 5.036, -0.89], [-1.259, 7.553, -0.89], [3.777, 5.036, -0.89], [1.259, 5.036, -0.89], [1.259, 7.553, -0.89], [-2.518, 2.518, 0.0], [-2.518, 5.036, 0.0], [0.0, 0.0, 0.0], [0.0, 2.518, 0.0], [0.0, 5.036, 0.0], [0.0, 7.553, 0.0], [2.518, 2.518, 0.0], [2.518, 5.036, 0.0], [-2.518, 3.777, 0.89], [-2.518, 6.294, 0.89], [0.0, 1.259, 0.89], [0.0, 3.777, 0.89], [0.0, 6.294, 0.89], [0.0, 8.812, 0.89], [2.518, 3.777, 0.89], [2.518, 6.294, 0.89], [-1.259, 1.259, 1.78], [-1.259, 3.777, 1.78], [-3.777, 3.777, 1.78], [1.259, 1.259, 1.78], [1.259, 3.777, 1.78], [1.259, 6.294, 1.78], [-1.259, 6.294, 1.78], [3.777, 3.777, 1.78], [-1.259, 2.518, 2.67], [-1.259, 5.036, 2.67], [-3.777, 5.036, 2.67], [1.259, 2.518, 2.67], [1.259, 5.036, 2.67], [1.259, 7.553, 2.67], [-1.259, 7.553, 2.67], [3.777, 5.036, 2.67], [0.0, 0.0, 3.561], [0.0, 2.518, 3.561], [-2.518, 2.518, 3.561], [-2.518, 5.036, 3.561], [2.518, 2.518, 3.561], [2.518, 5.036, 3.561], [0.0, 5.036, 3.561], [0.0, 7.553, 3.561], [2.517, 6.294, 4.44], [-2.516, 3.777, 4.441], [2.516, 3.775, 4.448], [-2.519, 6.294, 4.439], [-0.002, 3.778, 4.453], [-0.002, 1.258, 4.451], [-0.004, 8.813, 4.455], [-0.0, 6.296, 4.451], [-3.761, 3.776, 5.338], [-1.272, 3.776, 5.338], [3.76, 3.777, 5.342], [-1.275, 6.294, 5.334], [1.269, 3.775, 5.336], [3.76, 6.294, 5.33], [-3.765, 6.295, 5.325], [1.274, 6.294, 5.33], [-3.765, 5.043, 6.22], [-1.276, 2.514, 6.219], [-1.273, 7.55, 6.228], [-1.274, 5.035, 6.224], [1.273, 5.035, 6.223], [3.759, 5.04, 6.225], [1.271, 2.512, 6.219], [1.271, 7.55, 6.222], [-5.036, 5.038, 7.063], [-0.001, 5.035, 7.061], [0.003, 7.55, 7.061], [-0.004, 2.517, 7.06], [-2.521, 5.037, 7.166], [2.515, 5.033, 7.168], [2.512, 2.52, 7.165], [-2.521, 2.511, 7.162], [-0.003, 6.292, 7.913], [-0.006, 1.259, 7.917], [0.003, 8.811, 7.911], [-0.002, 3.777, 7.908], [-2.52, 3.774, 8.09], [2.521, 3.779, 8.094], [-2.522, 6.296, 8.098], [2.516, 6.289, 8.095], [1.162, 1.26, 8.906], [-1.166, 8.81, 8.904], [-1.17, 1.26, 8.909], [-1.169, 3.775, 8.9], [-1.168, 6.296, 8.909], [1.165, 3.774, 8.897], [1.165, 6.294, 8.906], [1.166, 8.808, 8.903], [-4.233, 5.034, 9.702], [0.802, 5.034, 9.704], [-0.805, 7.557, 9.721], [-0.809, 5.03, 9.709], [0.813, 7.552, 9.718], [4.223, 5.031, 9.71], [0.8, 2.519, 9.714], [-0.813, 2.521, 9.715], [-1.268, 5.03, 10.708], [-1.24, 7.558, 10.723], [1.243, 5.044, 10.712], [1.245, 7.546, 10.722], [1.234, 2.524, 10.717], [-3.799, 5.041, 10.718], [3.791, 5.013, 10.726], [-1.24, 2.522, 10.722], [0.054, 4.865, 13.375], [3.418, 4.867, 13.389], [-3.312, 4.867, 13.39], [-1.625, 2.812, 14.171], [1.735, 2.812, 14.172], [0.055, 7.842, 14.178], [-1.62, 5.802, 15.251], [1.733, 5.802, 15.251], [0.056, 0.769, 15.257], [0.06, 3.767, 16.275], [-3.296, 3.768, 16.277], [3.416, 3.767, 16.277], [-1.62, 1.734, 17.367], [1.739, 1.734, 17.367], [0.06, 6.769, 17.367], [0.062, 9.783, 18.449], [-1.616, 4.747, 18.449], [1.74, 4.747, 18.449], [1.742, 7.759, 19.481], [0.063, 2.723, 19.481], [-1.616, 7.759, 19.481], [3.42, 5.737, 20.563], [-3.294, 5.738, 20.563], [0.063, 5.737, 20.563]]}, "structure_relaxed_in_r2scan": {"lattice_angstrom": [[5.035, 5.035, 0.0], [-5.035, 5.035, 0.0], [0.472, 1.523, 37.961]], "species": ["Ta", "Ta", "Ta", "Ta", "Ta", "Ta", "Ta", "Ta", "Ta", "Ta", "Ta", "Ta", "H", "H", "H", "H", "H", "H", "H", "H", "C", "C", "C", "C", "C", "C", "C", "C", "C", "C", "C", "C", "C", "C", "C", "C", "C", "C", "C", "C", "C", "C", "C", "C", "C", "C", "C", "C", "C", "C", "C", "C", "C", "C", "C", "C", "C", "C", "C", "C", "C", "C", "C", "C", "C", "C", "C", "C", "C", "C", "C", "C", "C", "C", "C", "C", "C", "C", "C", "C", "C", "C", "C", "C", "C", "C", "C", "C", "C", "C", "C", "C", "C", "C", "C", "C", "C", "C", "C", "C", "C", "C", "C", "C", "C", "C", "C", "C", "C", "C", "C", "C", "C", "C", "C", "C", "C", "C", "C", "C", "C", "C", "C", "C", "C", "C", "C", "C", "C", "C", "C", "C", "C", "C", "C", "C", "C", "C", "C", "C", "C", "C", "C", "C", "C", "C", "C", "C", "C", "C", "C", "C", "C", "C", "C", "C", "C", "C", "C", "C", "C", "C", "C", "C", "C", "C", "C", "C", "C", "C", "C", "C", "C", "C", "C", "C", "C", "C", "C", "C", "C", "C", "C", "C", "C", "C", "C", "C", "C", "C", "C", "C", "C", "C", "C", "C", "C", "C", "C", "C", "C", "C", "C", "C", "H", "H", "H", "H", "H", "H", "H", "H", "Ta", "Ta", "Ta", "Ta", "Ta", "Ta", "Ta", "Ta", "Ta", "Ta", "Ta", "Ta", "Ta", "Ta", "Ta", "Ta", "Ta", "Ta", "Ta", "Ta", "Ta", "Ta", "Ta", "Ta"], "cartesian_positions_angstrom": [[2.945, 7.387, -16.264], [-0.414, 7.387, -16.265], [1.265, 2.352, -16.263], [1.265, 5.368, -15.253], [4.622, 5.369, -15.251], [-2.091, 5.368, -15.252], [1.265, 8.35, -14.174], [-0.414, 3.314, -14.173], [2.945, 3.314, -14.174], [-0.409, 6.289, -13.362], [2.939, 6.289, -13.361], [1.266, 1.256, -13.364], [0.009, 6.29, -10.729], [2.517, 3.798, -10.735], [0.003, 3.797, -10.731], [2.508, 6.288, -10.729], [-0.001, 8.837, -10.732], [-2.516, 3.802, -10.734], [-0.007, 1.245, -10.731], [-2.51, 6.282, -10.731], [2.52, 4.222, -9.725], [0.001, 5.844, -9.718], [0.001, 4.223, -9.722], [2.52, 5.842, -9.717], [-2.518, 4.223, -9.723], [0.0, 9.258, -9.721], [0.002, 0.807, -9.719], [-2.518, 5.842, -9.72], [1.261, 6.208, -8.913], [3.779, 6.204, -8.912], [3.777, 3.868, -8.91], [1.262, 3.868, -8.912], [-1.259, 6.207, -8.915], [-1.259, 3.869, -8.912], [-3.776, 3.868, -8.911], [-3.775, 6.205, -8.912], [-1.259, 7.554, -8.104], [-1.258, 2.519, -8.107], [1.26, 7.556, -8.104], [1.257, 2.518, -8.104], [3.778, 5.035, -7.918], [1.261, 5.036, -7.92], [-1.259, 5.037, -7.921], [-3.777, 5.036, -7.919], [2.52, 7.553, -7.178], [-0.001, 2.519, -7.176], [2.517, 2.517, -7.178], [0.001, 7.554, -7.179], [2.52, 5.036, -7.068], [0.001, 0.001, -7.067], [-2.518, 5.036, -7.07], [0.0, 5.039, -7.072], [-2.518, 3.763, -6.231], [0.0, 8.798, -6.232], [-0.0, 3.766, -6.232], [-0.0, 6.31, -6.232], [-0.001, 1.274, -6.23], [-2.517, 6.309, -6.23], [2.518, 6.309, -6.231], [2.518, 3.762, -6.231], [1.258, 6.31, -5.342], [1.259, 1.274, -5.34], [-1.259, 3.762, -5.341], [-1.259, 1.274, -5.339], [1.258, 3.765, -5.342], [-1.258, 6.308, -5.34], [-1.258, 8.798, -5.342], [1.259, 8.799, -5.341], [3.776, 5.035, -4.456], [-3.777, 5.037, -4.455], [1.259, 5.038, -4.455], [-1.259, 5.034, -4.454], [1.259, 2.52, -4.446], [-1.259, 7.554, -4.446], [1.259, 7.555, -4.446], [-1.259, 2.519, -4.445], [0.0, 0.0, -3.561], [0.0, 2.518, -3.561], [-2.518, 2.518, -3.561], [-2.518, 5.036, -3.561], [2.518, 2.518, -3.561], [2.518, 5.036, -3.561], [0.0, 5.036, -3.561], [0.0, 7.553, -3.561], [0.0, 1.259, -2.67], [0.0, 3.777, -2.67], [-2.518, 3.777, -2.67], [-2.518, 6.294, -2.67], [2.518, 3.777, -2.67], [2.518, 6.294, -2.67], [0.0, 6.294, -2.67], [0.0, 8.812, -2.67], [-3.777, 3.777, -1.78], [1.259, 1.259, -1.78], [-1.259, 1.259, -1.78], [-1.259, 3.777, -1.78], [-1.259, 6.294, -1.78], [3.777, 3.777, -1.78], [1.259, 3.777, -1.78], [1.259, 6.294, -1.78], [-3.777, 5.036, -0.89], [1.259, 2.518, -0.89], [-1.259, 2.518, -0.89], [-1.259, 5.036, -0.89], [-1.259, 7.553, -0.89], [3.777, 5.036, -0.89], [1.259, 5.036, -0.89], [1.259, 7.553, -0.89], [-2.518, 2.518, 0.0], [-2.518, 5.036, 0.0], [0.0, 0.0, 0.0], [0.0, 2.518, 0.0], [0.0, 5.036, 0.0], [0.0, 7.553, 0.0], [2.518, 2.518, 0.0], [2.518, 5.036, 0.0], [-2.518, 3.777, 0.89], [-2.518, 6.294, 0.89], [0.0, 1.259, 0.89], [0.0, 3.777, 0.89], [0.0, 6.294, 0.89], [0.0, 8.812, 0.89], [2.518, 3.777, 0.89], [2.518, 6.294, 0.89], [-1.259, 1.259, 1.78], [-1.259, 3.777, 1.78], [-3.777, 3.777, 1.78], [1.259, 1.259, 1.78], [1.259, 3.777, 1.78], [1.259, 6.294, 1.78], [-1.259, 6.294, 1.78], [3.777, 3.777, 1.78], [-1.259, 2.518, 2.67], [-1.259, 5.036, 2.67], [-3.777, 5.036, 2.67], [1.259, 2.518, 2.67], [1.259, 5.036, 2.67], [1.259, 7.553, 2.67], [-1.259, 7.553, 2.67], [3.777, 5.036, 2.67], [0.0, 0.0, 3.561], [0.0, 2.518, 3.561], [-2.518, 2.518, 3.561], [-2.518, 5.036, 3.561], [2.518, 2.518, 3.561], [2.518, 5.036, 3.561], [0.0, 5.036, 3.561], [0.0, 7.553, 3.561], [2.517, 6.295, 4.447], [-2.518, 3.776, 4.444], [2.518, 3.777, 4.446], [-2.517, 6.294, 4.447], [-0.001, 3.776, 4.454], [0.0, 1.259, 4.454], [0.001, 8.812, 4.456], [0.0, 6.294, 4.456], [-3.761, 3.776, 5.341], [-1.274, 3.777, 5.338], [3.763, 3.778, 5.342], [-1.272, 6.293, 5.342], [1.272, 3.777, 5.339], [3.764, 6.294, 5.34], [-3.763, 6.295, 5.342], [1.272, 6.295, 5.343], [-3.764, 5.035, 6.231], [-1.272, 2.519, 6.229], [-1.272, 7.553, 6.231], [-1.273, 5.033, 6.231], [1.274, 5.035, 6.23], [3.76, 5.037, 6.232], [1.273, 2.519, 6.231], [1.274, 7.554, 6.233], [-5.037, 5.037, 7.069], [0.001, 5.035, 7.068], [0.0, 7.553, 7.072], [-0.0, 2.517, 7.068], [-2.519, 5.034, 7.177], [2.516, 5.034, 7.178], [2.518, 2.518, 7.177], [-2.514, 2.519, 7.177], [0.001, 6.292, 7.921], [0.001, 1.259, 7.921], [-0.002, 8.814, 7.92], [0.001, 3.776, 7.918], [-2.518, 3.776, 8.106], [2.518, 3.776, 8.105], [-2.516, 6.294, 8.103], [2.518, 6.295, 8.102], [1.171, 1.26, 8.914], [-1.17, 8.81, 8.914], [-1.171, 1.26, 8.911], [-1.167, 3.774, 8.911], [-1.169, 6.295, 8.912], [1.169, 3.774, 8.912], [1.171, 6.294, 8.91], [1.168, 8.811, 8.913], [-4.228, 5.035, 9.717], [0.81, 5.035, 9.717], [-0.808, 7.552, 9.723], [-0.813, 5.034, 9.72], [0.812, 7.551, 9.722], [4.224, 5.036, 9.716], [0.811, 2.518, 9.723], [-0.809, 2.515, 9.722], [-1.247, 5.033, 10.73], [-1.232, 7.554, 10.733], [1.247, 5.029, 10.727], [1.234, 7.554, 10.732], [1.234, 2.52, 10.734], [-3.802, 5.033, 10.734], [3.798, 5.04, 10.734], [-1.232, 2.517, 10.732], [0.06, 4.801, 13.404], [3.42, 4.804, 13.411], [-3.303, 4.804, 13.413], [-1.621, 2.742, 14.216], [1.739, 2.742, 14.216], [0.059, 7.775, 14.219], [-1.619, 5.725, 15.296], [1.737, 5.725, 15.296], [0.059, 0.69, 15.299], [0.059, 3.707, 16.309], [-3.297, 3.706, 16.31], [3.415, 3.706, 16.311], [-1.621, 1.72, 17.432], [1.738, 1.72, 17.433], [0.059, 6.755, 17.431], [0.059, 9.8, 18.475], [-1.619, 4.763, 18.474], [1.737, 4.763, 18.474], [1.738, 7.853, 19.529], [0.059, 2.818, 19.53], [-1.621, 7.853, 19.53], [3.416, 5.861, 20.572], [-3.299, 5.86, 20.572], [0.059, 5.861, 20.571]]}}, {"contact_face": "(110)", "contact_strains_percent": [5.6, -6.7], "area_angstrom2": 38.0, "formula": "C120H12Ta30", "electron_barrier_eV": 4.94, "hole_barrier_eV": 0.35, "interface_energy_J_per_m2": 2.69, "k_mesh": [6, 4, 1], "largest_force_eV_per_angstrom": 0.296, "relaxation_settled": true, "thickest_mixed_layer_angstrom": 0.0, "contact_atoms": 30, "contact_atoms_over_3.6_angstrom_from_the_semiconductors": 30, "structure_from_the_learned_potential": {"lattice_angstrom": [[2.518, 5.035, 0.0], [-5.035, 5.035, 0.0], [-1.348, 0.186, 37.032]], "species": ["Ta", "Ta", "Ta", "Ta", "Ta", "Ta", "Ta", "Ta", "Ta", "Ta", "H", "H", "H", "H", "H", "H", "C", "C", "C", "C", "C", "C", "C", "C", "C", "C", "C", "C", "C", "C", "C", "C", "C", "C", "C", "C", "C", "C", "C", "C", "C", "C", "C", "C", "C", "C", "C", "C", "C", "C", "C", "C", "C", "C", "C", "C", "C", "C", "C", "C", "C", "C", "C", "C", "C", "C", "C", "C", "C", "C", "C", "C", "C", "C", "C", "C", "C", "C", "C", "C", "C", "C", "C", "C", "C", "C", "C", "C", "C", "C", "C", "C", "C", "C", "C", "C", "C", "C", "C", "C", "C", "C", "C", "C", "C", "C", "C", "C", "C", "C", "C", "C", "C", "C", "C", "C", "C", "C", "C", "C", "C", "C", "C", "C", "C", "C", "C", "C", "C", "C", "C", "C", "C", "C", "C", "C", "H", "H", "H", "H", "H", "H", "Ta", "Ta", "Ta", "Ta", "Ta", "Ta", "Ta", "Ta", "Ta", "Ta", "Ta", "Ta", "Ta", "Ta", "Ta", "Ta", "Ta", "Ta", "Ta", "Ta"], "cartesian_positions_angstrom": [[0.098, 3.792, -14.48], [0.098, 6.814, -14.48], [-2.421, 4.799, -14.48], [0.097, 0.77, -14.48], [-2.42, 7.82, -14.48], [-1.163, 2.784, -12.237], [-1.163, 5.801, -12.24], [-3.682, 6.812, -12.241], [1.354, 4.795, -12.238], [-1.163, 8.824, -12.237], [-1.256, 2.494, -8.945], [-3.784, 5.055, -8.947], [1.249, 5.053, -8.945], [-1.256, 7.526, -8.949], [-1.254, 5.049, -8.944], [1.26, 2.498, -8.943], [-1.256, 2.062, -7.939], [-3.78, 5.484, -7.942], [-1.258, 5.484, -7.94], [1.258, 5.485, -7.939], [-1.257, 7.101, -7.941], [-3.774, 7.1, -7.939], [0.001, 5.128, -7.129], [-2.519, 5.127, -7.132], [-0.001, 0.092, -7.13], [0.003, 7.454, -7.132], [-2.516, 7.457, -7.132], [0.001, 2.422, -7.132], [-2.517, 8.81, -6.318], [0.001, 3.774, -6.316], [-2.516, 3.773, -6.318], [0.0, 6.293, -6.137], [-2.52, 6.292, -6.142], [-0.002, 1.257, -6.142], [1.261, 3.778, -5.387], [-1.258, 3.776, -5.386], [-1.258, 8.809, -5.39], [-1.262, 6.294, -5.291], [1.259, 6.294, -5.289], [-3.778, 6.294, -5.294], [-1.259, 2.526, -4.449], [-1.258, 5.027, -4.448], [1.258, 2.526, -4.451], [1.259, 5.026, -4.449], [-1.257, 7.562, -4.449], [-3.777, 5.026, -4.452], [0.0, 0.0, -3.561], [0.0, 2.518, -3.561], [0.0, 5.036, -3.561], [0.0, 7.553, -3.561], [-2.518, 5.036, -3.561], [-2.518, 7.553, -3.561], [0.0, 1.259, -2.67], [0.0, 3.777, -2.67], [0.0, 6.294, -2.67], [-2.518, 3.777, -2.67], [-2.518, 6.294, -2.67], [-2.518, 8.812, -2.67], [-1.259, 8.812, -1.78], [-3.777, 6.294, -1.78], [1.259, 3.777, -1.78], [-1.259, 1.259, -1.78], [-1.259, 3.777, -1.78], [-1.259, 6.294, -1.78], [-3.777, 5.036, -0.89], [-3.777, 7.553, -0.89], [1.259, 5.036, -0.89], [-1.259, 2.518, -0.89], [-1.259, 5.036, -0.89], [-1.259, 7.553, -0.89], [0.0, 7.553, 0.0], [-2.518, 5.036, 0.0], [-2.518, 7.553, 0.0], [0.0, 0.0, 0.0], [0.0, 2.518, 0.0], [0.0, 5.036, 0.0], [-2.518, 3.777, 0.89], [-2.518, 6.294, 0.89], [-2.518, 8.812, 0.89], [0.0, 1.259, 0.89], [0.0, 3.777, 0.89], [0.0, 6.294, 0.89], [-1.259, 1.259, 1.78], [-1.259, 3.777, 1.78], [-1.259, 6.294, 1.78], [-1.259, 8.812, 1.78], [-3.777, 6.294, 1.78], [1.259, 3.777, 1.78], [-1.259, 2.518, 2.67], [-1.259, 5.036, 2.67], [-1.259, 7.553, 2.67], [-3.777, 5.036, 2.67], [-3.777, 7.553, 2.67], [1.259, 5.036, 2.67], [0.0, 0.0, 3.561], [0.0, 2.518, 3.561], [0.0, 5.036, 3.561], [-2.518, 2.518, 3.561], [-2.518, 5.036, 3.561], [-2.518, 7.553, 3.561], [-2.517, 6.308, 4.451], [-2.518, 3.763, 4.453], [0.0, 3.762, 4.449], [0.004, 6.308, 4.448], [-2.519, 8.799, 4.448], [0.001, 1.272, 4.446], [-1.256, 1.272, 5.336], [1.259, 3.762, 5.337], [-1.257, 3.763, 5.342], [-1.256, 6.31, 5.336], [-1.262, 8.8, 5.338], [-3.779, 6.31, 5.335], [-1.26, 5.039, 6.178], [1.258, 5.035, 6.174], [-3.777, 5.038, 6.175], [-1.257, 2.515, 6.28], [-1.262, 7.554, 6.28], [1.254, 2.517, 6.28], [-0.001, 0.002, 7.025], [0.001, 5.039, 7.027], [-2.52, 5.035, 7.027], [-2.522, 7.553, 7.206], [-2.519, 2.517, 7.204], [-0.002, 2.517, 7.21], [0.001, 6.202, 8.018], [-2.519, 6.2, 8.015], [-2.521, 8.907, 8.013], [-0.003, 3.874, 8.014], [0.0, 1.164, 8.017], [-2.521, 3.87, 8.016], [-1.259, 5.845, 8.82], [-1.261, 4.231, 8.822], [1.256, 4.229, 8.821], [-3.776, 5.842, 8.824], [1.26, 5.843, 8.824], [-3.78, 4.226, 8.823], [-1.255, 6.272, 9.826], [1.252, 3.801, 9.827], [-1.262, 3.806, 9.83], [-3.779, 6.277, 9.826], [1.255, 6.274, 9.829], [-3.778, 3.796, 9.828], [1.267, 2.961, 13.141], [-1.249, 6.994, 13.143], [-3.768, 4.977, 13.142], [-1.251, 3.968, 13.149], [1.267, 5.984, 13.149], [-2.508, 9.01, 15.386], [-2.507, 5.99, 15.387], [0.011, 1.961, 15.388], [-2.508, 2.968, 15.389], [0.01, 4.982, 15.39], [-3.765, 4.984, 17.781], [-1.247, 6.998, 17.782], [-1.247, 3.976, 17.783], [1.27, 5.99, 17.782], [1.271, 2.969, 17.782], [-2.504, 9.011, 20.159], [-2.504, 5.99, 20.159], [-2.504, 2.969, 20.159], [0.014, 4.983, 20.159], [0.013, 1.961, 20.159]]}, "structure_relaxed_in_r2scan": {"lattice_angstrom": [[2.518, 5.035, 0.0], [-5.035, 5.035, 0.0], [-1.342, 0.186, 37.026]], "species": ["Ta", "Ta", "Ta", "Ta", "Ta", "Ta", "Ta", "Ta", "Ta", "Ta", "H", "H", "H", "H", "H", "H", "C", "C", "C", "C", "C", "C", "C", "C", "C", "C", "C", "C", "C", "C", "C", "C", "C", "C", "C", "C", "C", "C", "C", "C", "C", "C", "C", "C", "C", "C", "C", "C", "C", "C", "C", "C", "C", "C", "C", "C", "C", "C", "C", "C", "C", "C", "C", "C", "C", "C", "C", "C", "C", "C", "C", "C", "C", "C", "C", "C", "C", "C", "C", "C", "C", "C", "C", "C", "C", "C", "C", "C", "C", "C", "C", "C", "C", "C", "C", "C", "C", "C", "C", "C", "C", "C", "C", "C", "C", "C", "C", "C", "C", "C", "C", "C", "C", "C", "C", "C", "C", "C", "C", "C", "C", "C", "C", "C", "C", "C", "C", "C", "C", "C", "C", "C", "C", "C", "C", "C", "H", "H", "H", "H", "H", "H", "Ta", "Ta", "Ta", "Ta", "Ta", "Ta", "Ta", "Ta", "Ta", "Ta", "Ta", "Ta", "Ta", "Ta", "Ta", "Ta", "Ta", "Ta", "Ta", "Ta"], "cartesian_positions_angstrom": [[0.096, 3.787, -14.508], [0.096, 6.808, -14.508], [-2.422, 4.794, -14.508], [0.096, 0.766, -14.508], [-2.422, 7.814, -14.508], [-1.164, 2.783, -12.229], [-1.164, 5.801, -12.226], [-3.681, 6.812, -12.228], [1.354, 4.796, -12.229], [-1.164, 8.824, -12.232], [-1.252, 2.49, -8.951], [-3.779, 5.063, -8.954], [1.254, 5.061, -8.951], [-1.262, 7.524, -8.951], [-1.265, 5.062, -8.954], [1.256, 2.49, -8.946], [-1.257, 2.069, -7.939], [-3.777, 5.48, -7.941], [-1.26, 5.482, -7.942], [1.258, 5.485, -7.939], [-1.259, 7.104, -7.94], [-3.779, 7.102, -7.935], [0.0, 5.123, -7.134], [-2.518, 5.122, -7.134], [-0.0, 0.09, -7.134], [0.001, 7.466, -7.134], [-2.517, 7.464, -7.131], [-0.0, 2.431, -7.131], [-2.517, 8.814, -6.32], [-0.001, 3.778, -6.32], [-2.518, 3.776, -6.32], [0.0, 6.295, -6.139], [-2.519, 6.291, -6.138], [-0.001, 1.26, -6.136], [1.259, 3.776, -5.395], [-1.26, 3.777, -5.394], [-1.259, 8.813, -5.393], [-1.26, 6.295, -5.292], [1.258, 6.293, -5.291], [-3.777, 6.294, -5.289], [-1.259, 2.525, -4.453], [-1.259, 5.028, -4.452], [1.258, 2.527, -4.451], [1.26, 5.027, -4.453], [-1.258, 7.562, -4.452], [-3.777, 5.026, -4.451], [0.0, 0.0, -3.561], [0.0, 2.518, -3.561], [0.0, 5.036, -3.561], [0.0, 7.553, -3.561], [-2.518, 5.036, -3.561], [-2.518, 7.553, -3.561], [0.0, 1.259, -2.67], [0.0, 3.777, -2.67], [0.0, 6.294, -2.67], [-2.518, 3.777, -2.67], [-2.518, 6.294, -2.67], [-2.518, 8.812, -2.67], [-1.259, 8.812, -1.78], [-3.777, 6.294, -1.78], [1.259, 3.777, -1.78], [-1.259, 1.259, -1.78], [-1.259, 3.777, -1.78], [-1.259, 6.294, -1.78], [-3.777, 5.036, -0.89], [-3.777, 7.553, -0.89], [1.259, 5.036, -0.89], [-1.259, 2.518, -0.89], [-1.259, 5.036, -0.89], [-1.259, 7.553, -0.89], [0.0, 7.553, 0.0], [-2.518, 5.036, 0.0], [-2.518, 7.553, 0.0], [0.0, 0.0, 0.0], [0.0, 2.518, 0.0], [0.0, 5.036, 0.0], [-2.518, 3.777, 0.89], [-2.518, 6.294, 0.89], [-2.518, 8.812, 0.89], [0.0, 1.259, 0.89], [0.0, 3.777, 0.89], [0.0, 6.294, 0.89], [-1.259, 1.259, 1.78], [-1.259, 3.777, 1.78], [-1.259, 6.294, 1.78], [-1.259, 8.812, 1.78], [-3.777, 6.294, 1.78], [1.259, 3.777, 1.78], [-1.259, 2.518, 2.67], [-1.259, 5.036, 2.67], [-1.259, 7.553, 2.67], [-3.777, 5.036, 2.67], [-3.777, 7.553, 2.67], [1.259, 5.036, 2.67], [0.0, 0.0, 3.561], [0.0, 2.518, 3.561], [0.0, 5.036, 3.561], [-2.518, 2.518, 3.561], [-2.518, 5.036, 3.561], [-2.518, 7.553, 3.561], [-2.518, 6.308, 4.448], [-2.518, 3.764, 4.448], [-0.002, 3.763, 4.448], [-0.002, 6.308, 4.449], [-2.516, 8.798, 4.449], [0.002, 1.272, 4.449], [-1.259, 1.269, 5.337], [1.258, 3.764, 5.337], [-1.26, 3.766, 5.338], [-1.26, 6.308, 5.34], [-1.257, 8.798, 5.341], [-3.775, 6.309, 5.341], [-1.26, 5.036, 6.176], [1.26, 5.035, 6.176], [-3.777, 5.036, 6.176], [-1.258, 2.517, 6.283], [-1.259, 7.552, 6.289], [1.26, 2.521, 6.288], [0.0, 0.002, 7.025], [0.0, 5.033, 7.022], [-2.519, 5.034, 7.024], [-2.518, 7.553, 7.214], [-2.515, 2.518, 7.211], [-0.0, 2.523, 7.212], [0.001, 6.205, 8.017], [-2.519, 6.204, 8.02], [-2.519, 8.901, 8.021], [0.001, 3.867, 8.024], [0.002, 1.175, 8.02], [-2.516, 3.864, 8.021], [-1.258, 5.841, 8.825], [-1.259, 4.222, 8.83], [1.26, 4.223, 8.832], [-3.777, 5.849, 8.83], [1.26, 5.842, 8.82], [-3.776, 4.23, 8.822], [-1.258, 6.258, 9.839], [1.26, 3.803, 9.844], [-1.263, 3.803, 9.843], [-3.78, 6.272, 9.84], [1.26, 6.262, 9.833], [-3.775, 3.812, 9.834], [1.27, 2.971, 13.141], [-1.249, 6.997, 13.14], [-3.766, 4.984, 13.136], [-1.249, 3.975, 13.136], [1.269, 5.994, 13.137], [-2.507, 9.009, 15.417], [-2.508, 5.987, 15.416], [0.01, 1.958, 15.418], [-2.507, 2.967, 15.418], [0.01, 4.98, 15.418], [-3.766, 4.979, 17.787], [-1.248, 6.994, 17.789], [-1.248, 3.972, 17.789], [1.269, 5.986, 17.789], [1.269, 2.965, 17.789], [-2.507, 9.008, 20.145], [-2.507, 5.987, 20.146], [-2.507, 2.965, 20.146], [0.011, 4.98, 20.146], [0.01, 1.958, 20.146]]}}, {"contact_face": "(100)", "contact_strains_percent": [-3.6, -3.6], "area_angstrom2": 50.7, "formula": "C176H16Ta40", "electron_barrier_eV": 4.83, "hole_barrier_eV": 0.46, "interface_energy_J_per_m2": 3.01, "k_mesh": [4, 4, 1], "largest_force_eV_per_angstrom": 0.287, "relaxation_settled": true, "thickest_mixed_layer_angstrom": 0.0, "contact_atoms": 40, "contact_atoms_over_3.6_angstrom_from_the_semiconductors": 40, "structure_from_the_learned_potential": {"lattice_angstrom": [[5.035, 5.035, 0.0], [-5.035, 5.035, 0.0], [0.661, 1.503, 39.483]], "species": ["Ta", "Ta", "Ta", "Ta", "Ta", "Ta", "Ta", "Ta", "Ta", "Ta", "H", "H", "H", "H", "H", "H", "H", "H", "C", "C", "C", "C", "C", "C", "C", "C", "C", "C", "C", "C", "C", "C", "C", "C", "C", "C", "C", "C", "C", "C", "C", "C", "C", "C", "C", "C", "C", "C", "C", "C", "C", "C", "C", "C", "C", "C", "C", "C", "C", "C", "C", "C", "C", "C", "C", "C", "C", "C", "C", "C", "C", "C", "C", "C", "C", "C", "C", "C", "C", "C", "C", "C", "C", "C", "C", "C", "C", "C", "C", "C", "C", "C", "C", "C", "C", "C", "C", "C", "C", "C", "C", "C", "C", "C", "C", "C", "C", "C", "C", "C", "C", "C", "C", "C", "C", "C", "C", "C", "C", "C", "C", "C", "C", "C", "C", "C", "C", "C", "C", "C", "C", "C", "C", "C", "C", "C", "C", "C", "C", "C", "C", "C", "C", "C", "C", "C", "C", "C", "C", "C", "C", "C", "C", "C", "C", "C", "C", "C", "C", "C", "C", "C", "C", "C", "C", "C", "C", "C", "C", "C", "C", "C", "C", "C", "C", "C", "C", "C", "C", "C", "C", "C", "C", "C", "C", "C", "C", "C", "C", "C", "C", "C", "C", "C", "H", "H", "H", "H", "H", "H", "H", "H", "Ta", "Ta", "Ta", "Ta", "Ta", "Ta", "Ta", "Ta", "Ta", "Ta", "Ta", "Ta", "Ta", "Ta", "Ta", "Ta", "Ta", "Ta", "Ta", "Ta", "Ta", "Ta", "Ta", "Ta", "Ta", "Ta", "Ta", "Ta", "Ta", "Ta"], "cartesian_positions_angstrom": [[-2.032, 7.805, -14.931], [-0.018, 3.775, -14.929], [0.991, 6.795, -14.929], [-3.04, 4.78, -14.93], [4.009, 5.79, -14.928], [-0.016, 8.809, -13.369], [0.992, 1.763, -13.371], [-1.022, 5.789, -13.372], [-2.033, 2.767, -13.358], [2.0, 4.784, -13.358], [-1.244, 3.774, -9.834], [-1.244, 1.26, -9.837], [1.242, 6.287, -9.834], [1.25, 8.802, -9.827], [-1.244, 6.286, -9.833], [1.246, 1.259, -9.825], [1.244, 3.778, -9.823], [-1.234, 8.821, -9.832], [-0.808, 3.772, -8.83], [-0.804, 1.26, -8.834], [0.812, 6.294, -8.827], [0.818, 8.812, -8.822], [0.812, 1.258, -8.82], [-0.804, 6.29, -8.828], [0.809, 3.775, -8.82], [-0.802, 8.814, -8.827], [-1.161, 2.514, -8.019], [1.17, 7.55, -8.016], [-1.161, 5.032, -8.02], [1.167, 2.517, -8.015], [-1.161, 7.55, -8.019], [-3.866, 5.038, -8.013], [1.17, 5.036, -8.017], [3.873, 5.037, -8.018], [2.522, 7.552, -7.206], [2.522, 2.516, -7.205], [2.52, 5.035, -7.203], [-2.509, 5.034, -7.206], [0.002, 7.552, -7.029], [0.003, 2.518, -7.026], [5.036, 5.037, -7.028], [0.006, 5.036, -7.027], [2.519, 6.294, -6.278], [2.521, 3.775, -6.276], [-2.516, 6.292, -6.279], [-2.513, 3.776, -6.278], [0.003, 8.81, -6.175], [0.002, 6.296, -6.174], [0.003, 1.26, -6.172], [0.004, 3.779, -6.172], [3.766, 3.775, -5.336], [1.274, 3.778, -5.336], [-3.757, 3.777, -5.335], [1.276, 6.295, -5.336], [-1.272, 6.296, -5.336], [3.766, 6.293, -5.336], [-3.757, 6.295, -5.335], [-1.27, 3.776, -5.334], [1.271, 7.553, -4.447], [-1.272, 7.554, -4.447], [1.276, 5.037, -4.447], [3.764, 5.033, -4.447], [-3.764, 5.036, -4.448], [-1.274, 5.036, -4.449], [1.274, 2.517, -4.448], [-1.273, 2.516, -4.447], [0.0, 0.0, -3.561], [0.0, 2.518, -3.561], [-2.518, 2.518, -3.561], [-2.518, 5.036, -3.561], [2.518, 2.518, -3.561], [2.518, 5.036, -3.561], [0.0, 5.036, -3.561], [0.0, 7.553, -3.561], [0.0, 1.259, -2.67], [0.0, 3.777, -2.67], [-2.518, 3.777, -2.67], [-2.518, 6.294, -2.67], [2.518, 3.777, -2.67], [2.518, 6.294, -2.67], [0.0, 6.294, -2.67], [0.0, 8.812, -2.67], [-3.777, 3.777, -1.78], [1.259, 1.259, -1.78], [-1.259, 1.259, -1.78], [-1.259, 3.777, -1.78], [-1.259, 6.294, -1.78], [3.777, 3.777, -1.78], [1.259, 3.777, -1.78], [1.259, 6.294, -1.78], [-3.777, 5.036, -0.89], [1.259, 2.518, -0.89], [-1.259, 2.518, -0.89], [-1.259, 5.036, -0.89], [-1.259, 7.553, -0.89], [3.777, 5.036, -0.89], [1.259, 5.036, -0.89], [1.259, 7.553, -0.89], [-2.518, 2.518, 0.0], [-2.518, 5.036, 0.0], [0.0, 0.0, 0.0], [0.0, 2.518, 0.0], [0.0, 5.036, 0.0], [0.0, 7.553, 0.0], [2.518, 2.518, 0.0], [2.518, 5.036, 0.0], [-2.518, 3.777, 0.89], [-2.518, 6.294, 0.89], [0.0, 1.259, 0.89], [0.0, 3.777, 0.89], [0.0, 6.294, 0.89], [0.0, 8.812, 0.89], [2.518, 3.777, 0.89], [2.518, 6.294, 0.89], [-1.259, 1.259, 1.78], [-1.259, 3.777, 1.78], [-3.777, 3.777, 1.78], [1.259, 1.259, 1.78], [1.259, 3.777, 1.78], [1.259, 6.294, 1.78], [-1.259, 6.294, 1.78], [3.777, 3.777, 1.78], [-1.259, 2.518, 2.67], [-1.259, 5.036, 2.67], [-3.777, 5.036, 2.67], [1.259, 2.518, 2.67], [1.259, 5.036, 2.67], [1.259, 7.553, 2.67], [-1.259, 7.553, 2.67], [3.777, 5.036, 2.67], [0.0, 0.0, 3.561], [0.0, 2.518, 3.561], [-2.518, 2.518, 3.561], [-2.518, 5.036, 3.561], [2.518, 2.518, 3.561], [2.518, 5.036, 3.561], [0.0, 5.036, 3.561], [0.0, 7.553, 3.561], [2.515, 3.776, 4.444], [-2.518, 6.296, 4.446], [-2.517, 3.776, 4.442], [2.513, 6.293, 4.439], [-0.001, 3.776, 4.452], [-0.001, 8.812, 4.451], [0.003, 1.26, 4.45], [-0.003, 6.294, 4.451], [1.27, 3.778, 5.335], [-1.272, 6.295, 5.336], [-3.764, 3.778, 5.335], [3.763, 3.778, 5.332], [1.27, 6.296, 5.334], [-3.765, 6.294, 5.336], [-1.273, 3.78, 5.335], [3.761, 6.293, 5.331], [-1.279, 7.554, 6.222], [1.271, 2.518, 6.223], [-1.274, 2.518, 6.22], [1.272, 7.555, 6.224], [1.27, 5.037, 6.224], [3.758, 5.034, 6.226], [-3.762, 5.039, 6.225], [-1.274, 5.037, 6.224], [-0.002, 5.038, 7.062], [-0.004, 2.518, 7.058], [-0.002, 7.555, 7.055], [5.034, 5.035, 7.057], [2.514, 2.512, 7.163], [2.515, 5.033, 7.167], [-2.519, 5.034, 7.165], [2.518, 7.552, 7.161], [-0.0, 6.299, 7.908], [-0.001, 8.814, 7.906], [-0.002, 3.776, 7.91], [-0.002, 1.258, 7.907], [-2.524, 6.292, 8.092], [2.512, 3.77, 8.089], [-2.524, 3.776, 8.09], [2.513, 6.294, 8.087], [-1.168, 1.257, 8.897], [1.159, 8.816, 8.901], [-1.168, 3.771, 8.898], [1.16, 1.258, 8.899], [1.16, 6.297, 8.899], [-1.17, 8.816, 8.894], [-1.17, 6.293, 8.893], [1.162, 3.777, 8.899], [0.802, 7.557, 9.702], [-0.808, 2.514, 9.705], [0.806, 2.517, 9.705], [4.229, 5.032, 9.7], [-0.815, 7.554, 9.701], [-0.812, 5.037, 9.703], [-4.227, 5.04, 9.711], [0.803, 5.034, 9.706], [1.235, 7.559, 10.705], [-1.245, 2.513, 10.708], [3.793, 5.029, 10.702], [-1.242, 5.048, 10.709], [1.24, 2.51, 10.709], [-1.263, 7.555, 10.699], [-3.788, 5.038, 10.713], [1.237, 5.028, 10.709], [-2.388, 6.279, 14.269], [1.643, 8.294, 14.284], [3.653, 4.262, 14.286], [0.632, 5.27, 14.288], [-0.372, 2.253, 14.286], [2.65, 6.277, 15.848], [1.643, 3.253, 15.847], [-4.398, 5.27, 15.845], [-1.38, 4.265, 15.848], [-0.373, 7.283, 15.846], [3.659, 4.263, 17.582], [-2.384, 6.277, 17.584], [1.644, 8.292, 17.582], [0.638, 5.27, 17.582], [-0.37, 2.249, 17.582], [2.656, 6.279, 19.348], [1.648, 3.257, 19.347], [-4.394, 5.272, 19.347], [-0.366, 7.286, 19.347], [-1.373, 4.264, 19.347], [1.651, 8.295, 21.055], [0.644, 5.273, 21.055], [-0.363, 2.252, 21.055], [3.666, 4.266, 21.055], [-2.377, 6.28, 21.055], [-4.391, 5.276, 22.825], [-0.363, 7.289, 22.825], [-1.37, 4.268, 22.824], [2.659, 6.283, 22.824], [1.651, 3.261, 22.825]]}, "structure_relaxed_in_r2scan": {"lattice_angstrom": [[5.035, 5.035, 0.0], [-5.035, 5.035, 0.0], [0.659, 1.5, 39.441]], "species": ["Ta", "Ta", "Ta", "Ta", "Ta", "Ta", "Ta", "Ta", "Ta", "Ta", "H", "H", "H", "H", "H", "H", "H", "H", "C", "C", "C", "C", "C", "C", "C", "C", "C", "C", "C", "C", "C", "C", "C", "C", "C", "C", "C", "C", "C", "C", "C", "C", "C", "C", "C", "C", "C", "C", "C", "C", "C", "C", "C", "C", "C", "C", "C", "C", "C", "C", "C", "C", "C", "C", "C", "C", "C", "C", "C", "C", "C", "C", "C", "C", "C", "C", "C", "C", "C", "C", "C", "C", "C", "C", "C", "C", "C", "C", "C", "C", "C", "C", "C", "C", "C", "C", "C", "C", "C", "C", "C", "C", "C", "C", "C", "C", "C", "C", "C", "C", "C", "C", "C", "C", "C", "C", "C", "C", "C", "C", "C", "C", "C", "C", "C", "C", "C", "C", "C", "C", "C", "C", "C", "C", "C", "C", "C", "C", "C", "C", "C", "C", "C", "C", "C", "C", "C", "C", "C", "C", "C", "C", "C", "C", "C", "C", "C", "C", "C", "C", "C", "C", "C", "C", "C", "C", "C", "C", "C", "C", "C", "C", "C", "C", "C", "C", "C", "C", "C", "C", "C", "C", "C", "C", "C", "C", "C", "C", "C", "C", "C", "C", "C", "C", "H", "H", "H", "H", "H", "H", "H", "H", "Ta", "Ta", "Ta", "Ta", "Ta", "Ta", "Ta", "Ta", "Ta", "Ta", "Ta", "Ta", "Ta", "Ta", "Ta", "Ta", "Ta", "Ta", "Ta", "Ta", "Ta", "Ta", "Ta", "Ta", "Ta", "Ta", "Ta", "Ta", "Ta", "Ta"], "cartesian_positions_angstrom": [[-2.033, 7.801, -14.872], [-0.018, 3.773, -14.87], [0.988, 6.794, -14.872], [-3.039, 4.78, -14.871], [4.011, 5.787, -14.872], [-0.018, 8.809, -13.296], [0.992, 1.759, -13.295], [-1.027, 5.789, -13.295], [-2.034, 2.766, -13.297], [1.998, 4.781, -13.297], [-1.239, 3.776, -9.842], [-1.235, 1.261, -9.836], [1.234, 6.295, -9.84], [1.238, 8.81, -9.84], [-1.236, 6.294, -9.837], [1.235, 1.257, -9.84], [1.227, 3.775, -9.838], [-1.233, 8.811, -9.835], [-0.816, 3.776, -8.831], [-0.81, 1.26, -8.828], [0.809, 6.294, -8.832], [0.813, 8.81, -8.831], [0.809, 1.258, -8.83], [-0.811, 6.292, -8.827], [0.803, 3.776, -8.827], [-0.808, 8.812, -8.825], [-1.172, 2.518, -8.024], [1.167, 7.55, -8.022], [-1.171, 5.033, -8.023], [1.167, 2.517, -8.022], [-1.171, 7.552, -8.023], [-3.869, 5.035, -8.023], [1.167, 5.036, -8.023], [3.865, 5.037, -8.024], [2.516, 7.555, -7.218], [2.516, 2.516, -7.218], [2.518, 5.034, -7.218], [-2.52, 5.033, -7.22], [-0.003, 7.555, -7.03], [-0.004, 2.518, -7.029], [5.034, 5.035, -7.03], [-0.003, 5.035, -7.029], [2.519, 6.295, -6.292], [2.517, 3.775, -6.291], [-2.518, 6.292, -6.293], [-2.518, 3.776, -6.291], [0.0, 8.813, -6.18], [-0.002, 6.296, -6.182], [0.0, 1.257, -6.182], [-0.001, 3.776, -6.181], [3.762, 3.776, -5.342], [1.271, 3.776, -5.342], [-3.762, 3.777, -5.342], [1.271, 6.294, -5.344], [-1.273, 6.294, -5.343], [3.763, 6.292, -5.343], [-3.764, 6.295, -5.344], [-1.272, 3.776, -5.342], [1.272, 7.553, -4.451], [-1.273, 7.552, -4.451], [1.273, 5.035, -4.451], [3.763, 5.034, -4.45], [-3.763, 5.036, -4.452], [-1.273, 5.036, -4.451], [1.274, 2.518, -4.451], [-1.274, 2.515, -4.452], [0.0, 0.0, -3.561], [0.0, 2.518, -3.561], [-2.518, 2.518, -3.561], [-2.518, 5.036, -3.561], [2.518, 2.518, -3.561], [2.518, 5.036, -3.561], [0.0, 5.036, -3.561], [0.0, 7.553, -3.561], [0.0, 1.259, -2.67], [0.0, 3.777, -2.67], [-2.518, 3.777, -2.67], [-2.518, 6.294, -2.67], [2.518, 3.777, -2.67], [2.518, 6.294, -2.67], [0.0, 6.294, -2.67], [0.0, 8.812, -2.67], [-3.777, 3.777, -1.78], [1.259, 1.259, -1.78], [-1.259, 1.259, -1.78], [-1.259, 3.777, -1.78], [-1.259, 6.294, -1.78], [3.777, 3.777, -1.78], [1.259, 3.777, -1.78], [1.259, 6.294, -1.78], [-3.777, 5.036, -0.89], [1.259, 2.518, -0.89], [-1.259, 2.518, -0.89], [-1.259, 5.036, -0.89], [-1.259, 7.553, -0.89], [3.777, 5.036, -0.89], [1.259, 5.036, -0.89], [1.259, 7.553, -0.89], [-2.518, 2.518, 0.0], [-2.518, 5.036, 0.0], [0.0, 0.0, 0.0], [0.0, 2.518, 0.0], [0.0, 5.036, 0.0], [0.0, 7.553, 0.0], [2.518, 2.518, 0.0], [2.518, 5.036, 0.0], [-2.518, 3.777, 0.89], [-2.518, 6.294, 0.89], [0.0, 1.259, 0.89], [0.0, 3.777, 0.89], [0.0, 6.294, 0.89], [0.0, 8.812, 0.89], [2.518, 3.777, 0.89], [2.518, 6.294, 0.89], [-1.259, 1.259, 1.78], [-1.259, 3.777, 1.78], [-3.777, 3.777, 1.78], [1.259, 1.259, 1.78], [1.259, 3.777, 1.78], [1.259, 6.294, 1.78], [-1.259, 6.294, 1.78], [3.777, 3.777, 1.78], [-1.259, 2.518, 2.67], [-1.259, 5.036, 2.67], [-3.777, 5.036, 2.67], [1.259, 2.518, 2.67], [1.259, 5.036, 2.67], [1.259, 7.553, 2.67], [-1.259, 7.553, 2.67], [3.777, 5.036, 2.67], [0.0, 0.0, 3.561], [0.0, 2.518, 3.561], [-2.518, 2.518, 3.561], [-2.518, 5.036, 3.561], [2.518, 2.518, 3.561], [2.518, 5.036, 3.561], [0.0, 5.036, 3.561], [0.0, 7.553, 3.561], [2.516, 3.775, 4.449], [-2.517, 6.295, 4.45], [-2.516, 3.778, 4.448], [2.517, 6.294, 4.447], [0.002, 3.776, 4.46], [0.0, 8.812, 4.458], [-0.0, 1.259, 4.458], [0.0, 6.294, 4.458], [1.274, 3.778, 5.346], [-1.273, 6.294, 5.344], [-3.761, 3.775, 5.344], [3.761, 3.775, 5.343], [1.274, 6.293, 5.345], [-3.762, 6.294, 5.344], [-1.273, 3.777, 5.344], [3.761, 6.293, 5.343], [-1.272, 7.552, 6.235], [1.272, 2.518, 6.235], [-1.27, 2.517, 6.232], [1.274, 7.552, 6.236], [1.273, 5.034, 6.237], [3.764, 5.034, 6.233], [-3.762, 5.034, 6.235], [-1.27, 5.036, 6.236], [0.001, 5.035, 7.078], [-0.001, 2.515, 7.076], [0.001, 7.552, 7.074], [5.036, 5.034, 7.074], [2.518, 2.516, 7.183], [2.52, 5.032, 7.184], [-2.516, 5.035, 7.184], [2.522, 7.551, 7.182], [0.002, 6.295, 7.923], [0.002, 8.811, 7.921], [0.002, 3.774, 7.922], [0.002, 1.256, 7.922], [-2.518, 6.294, 8.111], [2.515, 3.773, 8.111], [-2.52, 3.774, 8.109], [2.516, 6.291, 8.11], [-1.168, 1.256, 8.912], [1.168, 8.815, 8.918], [-1.168, 3.772, 8.912], [1.17, 1.256, 8.917], [1.168, 6.292, 8.919], [-1.169, 8.815, 8.913], [-1.169, 6.293, 8.912], [1.168, 3.772, 8.919], [0.809, 7.553, 9.726], [-0.805, 2.514, 9.721], [0.817, 2.514, 9.732], [4.23, 5.036, 9.725], [-0.812, 7.553, 9.717], [-0.808, 5.034, 9.718], [-4.221, 5.036, 9.732], [0.815, 5.03, 9.732], [1.232, 7.552, 10.738], [-1.227, 2.517, 10.733], [3.806, 5.035, 10.737], [-1.226, 5.031, 10.73], [1.241, 2.516, 10.742], [-1.231, 7.554, 10.729], [-3.8, 5.038, 10.743], [1.241, 5.03, 10.743], [-2.386, 6.279, 14.226], [1.646, 8.294, 14.225], [3.654, 4.265, 14.224], [0.638, 5.272, 14.222], [-0.372, 2.251, 14.223], [2.652, 6.279, 15.801], [1.645, 3.258, 15.802], [-4.399, 5.272, 15.8], [-1.376, 4.265, 15.801], [-0.369, 7.286, 15.8], [3.66, 4.264, 17.526], [-2.382, 6.279, 17.527], [1.646, 8.294, 17.526], [0.639, 5.272, 17.527], [-0.368, 2.25, 17.527], [2.654, 6.279, 19.3], [1.648, 3.257, 19.301], [-4.395, 5.272, 19.301], [-0.367, 7.286, 19.301], [-1.375, 4.265, 19.3], [1.648, 8.294, 21.07], [0.64, 5.272, 21.069], [-0.367, 2.251, 21.069], [3.662, 4.266, 21.07], [-2.38, 6.279, 21.07], [-4.395, 5.273, 22.841], [-0.366, 7.287, 22.842], [-1.373, 4.266, 22.842], [2.655, 6.28, 22.841], [1.648, 3.259, 22.842]]}}], "notes_on_the_results": {"notes": ["at hole barriers under 0.59 eV the Fermi level is inside r²SCAN's own valence band, whose holes may hold the barrier up"]}, "run_times": ["structure search with the learned potential PET-MAD, 3 runs (162 to 236 atoms): 1,246 to 1,964 s each on 16 vCPUs (AMD EPYC).", "r²SCAN relaxation in our DFT code, 3 runs (162 to 236 atoms): 184 to 717 s each on 16 vCPUs (AMD EPYC, Intel Xeon).", "r²SCAN single point in our DFT code, 3 runs (162 to 236 atoms): 509 to 1,254 s each on 16 vCPUs (AMD EPYC, Intel Xeon)."]}